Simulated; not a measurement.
{"formula": "TlRhF4", "space_group": "C2/c", "property": "refractive index and optical absorption", "method": {"name": "r²SCAN by independent particles, moved to HSE06's gap, without excitons, local fields, phonons or spin–orbit coupling", "program": "dft"}, "notes": ["If this gap lies between the filled and the empty d levels of Rh, excitations within that shell can absorb light far below it.", "The onsets share the error of HSE06's gap. In our tests on 13 compounds of Ru, Rh or Os without moments, to which it gave under 2.3 eV, HSE06's gap was always wider than the measured one, by 0.35 eV on average.", "In our tests on five halides of Tl or Pb, HSE06's gap with the coupling was 0.4 to 1.0 eV narrower than the measured one.", "Coordinates of k are in the reciprocal axes of the conventional cell.", "The remaining notes are on the crystal's structure and ground state.", "In our tests on compounds of Rh, Ir, Pd, Pt or Au with oxygen or a halogen, the gap in r²SCAN was typically 30 to 50% narrower than HSE06's, which may itself be too wide."], "caution": "Some of these results are doubtful; see the notes after them.", "values": {"refractive_index_at_long_wavelengths": 1.98, "electronic_permittivity": 3.93, "refractive_index_at_589_nm": 2.08, "refractive_index_at_589_nm_by_polarisation": {"perpendicular to the bc plane": 1.96, "along c": 2.13, "along b": 2.15}, "birefringence_at_long_wavelengths": 0.123, "birefringence_at_589_nm": 0.192, "abbe_number": 9.4, "onset_of_direct_absorption_at_1_per_μm_eV": 2.77, "onset_above_band_gap_eV": 0.15, "onset_of_direct_absorption_at_10_per_μm_eV": 3.38, "direct_absorption_at_589_nm_per_μm": 0, "efficiency_of_an_ideal_solar_cell_0.5_μm_thick_by_direct_absorption_percent": 7.0}, "structure": {"cell": {"a": 14.154, "b": 5.191, "c": 5.206, "beta": 111.45}, "sites": [["Tl", "4e", 0, 0.2325, 0.25], ["Rh", "4c", 0.25, 0.25, 0], ["F", "8f", 0.1062, 0.3468, 0.8919], ["F", "8f", 0.2095, 0.0772, 0.6339]], "relaxed_in": "r²SCAN", "starting_structure": "a calculated one from the Open Quantum Materials Database"}, "ground_state": {"method": "r²SCAN", "program": "dft", "energy_above_hull_meV_per_atom": 0, "magnetic_order": "none"}, "notes_on_the_results": {"notes": ["The shift to HSE06's gap, of 1.41 eV, is probably set by d or f levels. It would then be false for the other transitions, and this spectrum far from the real one.", "Every transition is moved up by 1.41 eV, which makes the least direct gap 2.76 eV, as in HSE06. The band gap in HSE06 is 2.62 eV, and without phonons nothing is absorbed between the two.", "The transition across r²SCAN's least direct gap, at a point near k = (0.64, 0, −0.09), is forbidden or nearly so: its Kane energy 2|p|²/m is under 0.01 eV. No transition at that point up to 3.0 eV higher has a mean Kane energy of 1 eV.", "Some polarisation reaches 1 per μm at 2.76 eV, and at 2.94 eV all of them do, a spread of 0.18 eV. The first polarisation lies nearly perpendicular to the ab plane and the last at 11° from a, 69° apart.", "Up to 10 eV, the mean ε₂, smoothed by 0.1 eV, has peaks of 2.8 at 3.5 eV, 6.6 at 7.6 eV, 5.6 at 8.8 eV and 4.8 at 9.5 eV.", "Sunlight (AM1.5G) offers 4.8 mA/cm² above the band gap of 2.62 eV, of which a film 500 nm thick on a mirror, with no reflection at its front, absorbs 3.3 by direct transitions. With only the radiative loss of a perfect absorber with that gap, a film's efficiency would be 7.0%. That is as uncertain as the absorption near the edge.", "The shift exceeds the gap that it corrects, so the strength of the absorption near the edge is uncertain. If p, d or f levels of Tl form a band edge, spin–orbit coupling mixes them, which can brighten a weak or forbidden transition, though not one that parity forbids, and can shrink the spread between polarisations."], "on_the_method": {"known_error": "In our test on pyrite, in which so large a shift was set by d levels, this method put the edge of absorption over 1 eV too high."}}, "run_times": {"this_property": ["HSE06 single point with band energies (12 atoms, 100 k-points, bands at 4 k-points): 25 s on 16 vCPUs (Intel Xeon).", "r²SCAN single point with independent-particle optics (12 atoms, 120 k-points, 60-point k-mesh for the optics, 106 bands, k·p interpolation between the k-points): 55 s on 4 vCPUs (Intel Xeon).", "r²SCAN single point with independent-particle optics (12 atoms, 120 k-points, 1 k-point for the optics, 27 empty bands): 20 s on 4 vCPUs (Intel Xeon).", "Together these used 12 vCPU-minutes."]}}